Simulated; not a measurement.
{"formula": "Sc3AuZn8", "space_group": "R3m", "property": "Mössbauer parameters", "of": {"nucleus": "197Au"}, "method": {"name": "r²SCAN", "program": "dft", "known_error": "Those of linear gold(I) were 11 to 38% too small, and those of square-planar gold(III) up to 1.9 mm/s off, most of all where the measured one is near zero."}, "notes": ["Spin–orbit coupling is left out, which can move the gradients at and beside Au. In our tests it moved some heavy elements' by next to nothing, and Bi's in Bi₂Se₃ by over half."], "values": {"sites": {"Au": {"isomer_shift_mm_per_s": null, "quadrupole_splitting_mm_per_s": -0.04, "Vzz_1e21_V_per_m2": -0.41, "asymmetry": 0, "Vzz_axis": "along c (towards a neighbouring Sc)"}}}, "structure": {"cell": {"a": 5.126, "c": 25.334}, "sites": [["Sc", "3a", 0, 0, 0], ["Sc", "3a", 0, 0, 0.1257], ["Sc", "3a", 0, 0, 0.5068], ["Au", "3a", 0, 0, 0.6269], ["Zn", "3a", 0, 0, 0.3144], ["Zn", "3a", 0, 0, 0.8152], ["Zn", "9b", 0.1656, 0.8344, 0.3982], ["Zn", "9b", 0.1665, 0.8335, 0.8976]], "relaxed_in": "r²SCAN", "starting_structure": "a calculated one from the Alexandria database"}, "ground_state": {"method": "r²SCAN", "program": "dft", "energy_above_hull_meV_per_atom": 49, "magnetic_order": "none"}, "notes_on_the_results": {"notes": ["The parameters are for atoms at rest. Velocities are for the γ ray of 77.3 keV. The splitting has the sign of eQVzz, for the ground level's tabulated quadrupole moment Q of +547 mb (Stone, IAEA, INDC(NDS)-0833, 2021).", "At Au the isomer shift comes out as +1.55 mm/s.", "By Löwdin's projections in the DFT code, Au's d orbitals hold 9.71 electrons, and dxy + dx²−y² − (dxz + dyz)/2 − dz² is 0.00, with z along the axis of Vzz. These counts move charge from anions to cations, so they compare only between sites with like neighbours, and to about 0.03 electron. A positive imbalance makes Vzz more positive, but uneven p orbitals, which aren't counted, often outweigh it.", "The isomer shift is against a source in Pt, from the density at the nucleus by a straight line that is fitted to the measured shifts of 12 sites. It misses those by nearly a fifth of their range, so the shift isn't given as a value."]}, "run_times": {"this_property": ["r²SCAN single point with electric field gradients (12 atoms, 1,323 k-points): 64 s on 4 vCPUs (Intel Xeon).", "r²SCAN single point with electric field gradients on a coarser k-mesh as a check (12 atoms, 500 k-points): 24 s on 4 vCPUs (Intel Xeon).", "r²SCAN single point (12 atoms, 500 k-points): 50 s on 4 vCPUs (AMD EPYC).", "Together these used 9.2 vCPU-minutes."]}}